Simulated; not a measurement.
{"step": "CH3OH* → CH3* + OH*", "covered_by": "Cl*, 6 in the cell, or 5.6 a nm²", "face": "Rh(211)", "about": "Part of a network of reactions for the thermal atomic layer deposition of Rh on itself. The slab was cut from the crystal at rev-vdW-DF2's lattice (a = 3.811 Å), and is 8.4 Å thick, with its lowest 50% of atoms held. It has (111) terraces three atoms wide, between (100) steps. In rev-vdW-DF2's tests of this slab with Cl, CO and an adatom, a finer k-mesh than the energies' moved an energy of adsorption by up to 0.02 eV (1.3%), a wider cell (where the site was the same) by 0.006 eV (0.4%), and more held layers by 0.03 eV (1.7%), where the percentages are of those energies' mean size. The clean slab has no moment in rev-vdW-DF2, but r²SCAN+rVV10 has a magnetic state that is 2 meV an atom lower, which isn't used.", "method": "Plane-wave PAW DFT in our DFT code. rev-vdW-DF2 made the structures and vibrations, from starts that learned potentials proposed, and r²SCAN+rVV10, optB88-vdW and RPBE are single points on those structures. optB88-vdW is close kin to rev-vdW-DF2, so their agreement shows little. RPBE has no dispersion, so it binds large fragments too weakly, to the slab and to each other. A star marks what is adsorbed. Energies are electronic, with no zero-point energy unless they say so. PET-MAD ran with D3 dispersion. The slab is Rh72, with its lowest 36 atoms held, in a cell of 1.07 nm² by 25 Å, with a dipole correction. Its k-mesh is 2×2 shifted for structures and 3×3 for energies, which are extrapolated from a Gaussian smearing of 0.2 eV. Each energy had a search for lower electronic states. rev-vdW-DF2's also tested for a magnet, and the other methods have spin only where it found one. In a bond or a structure the slab's atoms are marked (s) and the layer's (l), and z is from the slab's highest atom under the layer alone. Atoms count as bonded within 1.22 times the sum of their covalent radii plus 0.1 Å, and hollows of different stacking aren't told apart. Wavenumbers are with the slab held still, so by the reduced mass the stretch of a bond to one of its atoms is too low, by up to about half where that atom is much the lighter. The layer is held still too, so the stretch of a heavy atom's bond to one of its light atoms can be several times too low. The layer's copies are spectators, and whatever the equation names is added to them. Every structure has that same count, which stay whole on the slab but are arranged anew, and its energy is taken against the layer alone, as its own search arranged it, which needn't be the lowest way. What is added can squeeze the spectators into the rest of a small cell, which can cost more than on a wide face at this coverage. Only a metal atom that is added, bare or in a complex, may bond to spectators, and not if one of its ligands is their like. Any other bond to one counts as another species, and so as another step. Whether such a layer would form, or last at a process's temperature, isn't tested here. Each reactant and product is at its lowest found, in a cell of its own with the whole layer.", "the_layer_alone_in_rev-vdW-DF2": {"copies_by_their_bonds": {"Cl to 3 Rh": 3, "Cl to 2 Rh": 3}}, "search": "The learned potential PET-MAD began 18 scans and 40 guesses with the bonds half made, tried tops in 112 further arrangements of the spectators, and refined the lowest. DFT tried 3 of its lowest paths, and a lower one may exist. Moves between sites, of the spectators too, are taken to be faster than the step.", "known_errors": ["Against 15 barriers of small molecules on Ru, Rh, Ir and NiAl, derived from measurements (three are those of functionals that match molecular beams, one of them RPBE), the mean absolute error was 0.41 eV (46% of the mean size) in rev-vdW-DF2, 0.50 (55%) in r²SCAN+rVV10, 0.35 (39%) in optB88-vdW and 0.16 (18%) in RPBE. On average rev-vdW-DF2 put the 7 from the gas 0.56 eV (77%) too low, the 5 splittings on the surface 0.29 eV (31%) too low and the 3 recombinations 0.28 eV (22%) too high. In rev-vdW-DF2, 29 differences between them of over 0.2 eV (0.87 on average) were 58% off, and 86% had the right sign. So rev-vdW-DF2 missed our pass mark (0.2 eV and 25%, with differences under 50% off and 85% right in sign). RPBE met it. Trends between faces are barely tested. No measured case had a halogen, a precursor or a large ligand, or was on Mo or a silicide.", "That check is of clean faces. Among spectators only two values were checked, water's binding among O on Ru and CO's barrier to burning among O on Rh (with 0.44 of a layer, against the measured 0.5), and the mean absolute error was 0.18 eV (20% of the mean size) in rev-vdW-DF2, 0.33 (37%) in r²SCAN+rVV10, 0.18 (21%) in optB88-vdW and 0.27 (30%) in RPBE. These are too few for a pass.", "A lower arrangement may exist. A fragment that is no step's reactant has seldom had such a start.", "Of 161 random states and tops on covered faces, a search twice as long from another seed found one lower by over 0.1 eV for 29 (18%), by 1.12 eV at most, and only a higher one for 25. It found one for 1 of the 2 that had none.", "In 14 random cases with no spin in the narrower cells, VASP's r²SCAN+rVV10 gave the saddles' heights over their two ends within 0.008 eV of this program's on average (1.0% of their mean size), and 0.04 eV at worst."], "outcome": "The top is a saddle that was converged on DFT's forces, with a negative curvature along its mode. DFT relaxations from its two sides gave the structures before and after it. Those could stop at 0.05 eV/Å, so either may be a shelf and no true minimum.", "top_above_the_reactants_eV": {"covered": {"rev-vdW-DF2": 1.88, "r²SCAN+rVV10": 1.94, "optB88-vdW": 1.96, "RPBE": 2.17, "range": "0.29 eV, 15% of their mean size (0.08 eV without RPBE)"}, "clean": {"rev-vdW-DF2": 1.37, "r²SCAN+rVV10": 1.45, "optB88-vdW": 1.34, "RPBE": 1.6}}, "top_above_the_free_molecule_eV": {"covered": {"rev-vdW-DF2": 1.14, "r²SCAN+rVV10": 1.0, "optB88-vdW": 1.12, "RPBE": 2.21, "range": "1.21 eV, 88% of their mean size (0.14 eV without RPBE)", "signs": "agree"}, "clean": {"rev-vdW-DF2": 0.55, "r²SCAN+rVV10": 0.47, "optB88-vdW": 0.48, "RPBE": 1.39}}, "top_above_the_products_eV": {"covered": {"rev-vdW-DF2": 1.66, "r²SCAN+rVV10": 1.76, "optB88-vdW": 1.72, "RPBE": 1.76, "range": "0.10 eV, 6% of their mean size (0.10 eV without RPBE)"}, "clean": {"rev-vdW-DF2": 2.27, "r²SCAN+rVV10": 2.5, "optB88-vdW": 2.19, "RPBE": 2.39}}, "reaction_energy_eV": {"covered": {"rev-vdW-DF2": 0.23, "r²SCAN+rVV10": 0.17, "optB88-vdW": 0.24, "RPBE": 0.41, "range": "0.24 eV, 91% of their mean size (0.07 eV without RPBE)", "signs": "agree"}, "clean": {"rev-vdW-DF2": -0.9, "r²SCAN+rVV10": -1.05, "optB88-vdW": -0.85, "RPBE": -0.79}}, "rise_of_the_top_from_the_clean_face_eV": {"rev-vdW-DF2": 0.59, "r²SCAN+rVV10": 0.53, "optB88-vdW": 0.64, "RPBE": 0.82, "range": "0.29 eV, 45% of their mean size (0.11 eV without RPBE)", "signs": "agree"}, "rates": {"about": "By transition-state theory, at kT/h over the highest in free energy of the top and the two sides, with no tunnelling, diffusion or count of equivalent paths. Where two fragments meet, a constant is per site, and is to be multiplied by both coverages. The adsorbate's atoms vibrate harmonically on a rigid slab, with imaginary modes and those under 50 cm⁻¹ raised to that, which understates the entropy of what is loosely bound. They leave out the layer's own vibrations and the entropy of its arrangements.", "°C": [200, 300, 400], "forward": {"rev-vdW-DF2_zero_point_change_to_the_top_eV": -0.11, "rev-vdW-DF2_prefactor_over_the_top_at_300_°C_per_s": "1.7e+12", "log10_rate_constant_per_s": {"rev-vdW-DF2": [-6.7, -3.4, -1.0], "r²SCAN+rVV10": [-7.3, -3.9, -1.4], "optB88-vdW": [-7.5, -4.0, -1.6], "RPBE": [-9.8, -5.9, -3.2], "range": [3.1, 2.5, 2.2], "range_without_RPBE": [0.8, 0.6, 0.6]}}, "backward": {"rev-vdW-DF2_zero_point_change_to_the_top_eV": -0.01, "rev-vdW-DF2_prefactor_over_the_top_at_300_°C_per_s": "5.0e+12", "log10_rate_constant_per_s": {"rev-vdW-DF2": [-4.9, -1.8, 0.4], "r²SCAN+rVV10": [-6.0, -2.8, -0.5], "optB88-vdW": [-5.6, -2.4, -0.1], "RPBE": [-6.0, -2.7, -0.4], "range": [1.1, 1.0, 0.9], "range_without_RPBE": [1.1, 1.0, 0.9]}}, "from_the_gas": {"about": "Of an ideal gas that is trapped at every collision, and then either leaves or takes this step, on 15 sites a nm². It assumes a free way to where the path begins, which may be a ready hole in the layer, so the real chance may be orders of magnitude lower.", "collisions_per_site_and_s_at_10_Pa": [14000.0, 13000.0, 12000.0], "log10_chance_per_collision_if_the_way_in_is_free": {"rev-vdW-DF2": [-16.0, -13.8, -12.2], "r²SCAN+rVV10": [-14.5, -12.6, -11.2], "optB88-vdW": [-15.8, -13.6, -12.1], "RPBE": [-27.4, -23.2, -20.2], "range": [12.9, 10.6, 9.0], "range_without_RPBE": [1.5, 1.2, 1.0]}}}, "in_rev-vdW-DF2": {"apart": {"CH3OH*": "O to 1 Rh", "CH3*": "C to 1 Rh", "OH*": "O to 2 Rh"}, "along_the_path": {"before": {"eV_against_the_top_on_the_structures_mesh": -1.64, "parting_C1–O5_Å": 1.45, "bonded": "O to 1 Rh"}, "top": {"eV_against_the_top_on_the_structures_mesh": 0.0, "parting_C1–O5_Å": 1.95, "bonded": "C to 1 Rh; O to 1 Rh"}, "after": {"eV_against_the_top_on_the_structures_mesh": -1.27, "parting_C1–O5_Å": 2.83, "bonded": "C to 1 Rh; O to 2 Rh"}}, "at_the_top": {"bonds_to_the_slab_Å": {"C1–Rh(s)": [2.29], "O5–Rh(s)": [2.02]}, "own_bonds_Å": {"C1–H2": 1.09, "C1–H3": 1.11, "C1–H4": 1.09, "O5–H6": 0.99}, "bader_charge_e": -0.08, "bader_charges_e": {"C1": 0.01, "H2": 0.08, "H3": 0.07, "H4": 0.06, "O5": -0.86, "H6": 0.56}, "work_function_eV": {"the_layer_alone": 5.68, "with_it": 5.21}, "wavenumbers_cm-1": "508i 96 139 165 279 290 452 702 716 840 920 1145 1348 1377 2849 3069 3151 3362", "to_the_nearest_spectators_Å": ["H6–Cl(l) 2.21", "H3–Cl(l) 2.86", "O5–Cl(l) 3.02"], "structure_Å": "C1 0.00 0.00 2.29; H2 -0.64 0.72 2.80; H3 -0.58 -0.84 1.86; H4 0.87 -0.34 2.85; O5 0.98 1.47 1.47; H6 1.92 1.17 1.55; Rh(s) 0.22 0.28 0.03; Cl(l) 3.74 0.02 1.06; Cl(l) 0.97 -3.17 1.26; Cl(l) 3.05 3.66 1.24"}}, "run_times": ["a search for a fragment's layers with the learned potential PET-MAD (90 atoms): 3,252 s on 16 vCPUs (AMD EPYC).", "anneals by molecular dynamics, and relaxations with a learned potential, and not DFT (78 atoms): 102 s on one shared H100.", "relaxations with a learned potential, and not DFT (78 atoms): 1 s on one shared H100.", "rev-vdW-DF2 relaxation of a slab in our DFT code, 4 runs (78 atoms): 85 to 139 s each on 16 vCPUs (AMD EPYC).", "rev-vdW-DF2 single point on a slab in our DFT code, with a search for lower electronic states, 3 runs (78 to 84 atoms): 26 to 447 s each on 16 vCPUs (AMD EPYC).", "a search for a fragment's poses with the learned potential PET-MAD (78 atoms): 266 s on 16 vCPUs (Intel Xeon).", "a search for a step's saddles with the learned potential PET-MAD, 2 runs (78 to 84 atoms): 2,013 to 2,983 s each on 16 vCPUs (AMD EPYC, Intel Xeon).", "a search for a fragment's poses among spectators with the learned potential PET-MAD (84 atoms): 523 s on 16 vCPUs (Intel Xeon).", "rev-vdW-DF2 search for a saddle and its ends in our DFT code, with the learned potential PET-MAD choosing the steps (84 atoms): 1,074 s on 16 vCPUs (AMD EPYC).", "r²SCAN+rVV10 single point on a slab in our DFT code, with a search for lower electronic states, 2 runs (78 to 84 atoms): 213 to 249 s each on 16 vCPUs (AMD EPYC, Intel Xeon).", "optB88-vdW single point on a slab in our DFT code, with a search for lower electronic states, 2 runs (78 to 84 atoms): 74 to 76 s each on 16 vCPUs (AMD EPYC).", "RPBE single point on a slab in our DFT code, with a search for lower electronic states, 2 runs (78 to 84 atoms): 60 to 79 s each on 16 vCPUs (AMD EPYC, Intel Xeon).", "rev-vdW-DF2 force constants of an adsorbate by finite differences in our DFT code (84 atoms): 739 s on 16 vCPUs (AMD EPYC)."]}